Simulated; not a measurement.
{"formula": "Zn3O(SO4)2", "space_group": "Cmcm", "property": "orbital make-up of the electronic states", "method": {"name": "r²SCAN, with Löwdin's projections of the states", "program": "our DFT code", "known_error": "In our tests on 61 crystals, our DFT code and VASP agreed within 0.05 eV on a centre and 1 point on a share nine times in ten, but another choice of orbitals often changes a share by 10 to 60% of itself, and typically moves a centre by 0.1 eV, or by 0.3 for an early metal's d and 0.7 for a metal's p."}, "notes": ["Our DFT code projects the states on free atoms' orbitals, made orthogonal by Löwdin's method, and our own script averages over energy, so counts and shares are approximate.", "A shell's centre is the mean energy of the middle 80% of its filled states, over all its element's atoms, and its marks are the means around their 10% and 90% points. Its count includes its share of the bonds, so a formally empty shell has one too.", "What a shell has below the lowest energy that is counted, as in the 2s bands of N, O and F, is left out, so its count can be short.", "In our tests against measurement (in arXiv:1505.05245 and arXiv:2007.11150), r²SCAN put the d states of Zn and Cd 1.6 to 3.2 eV too high.", "Energies are from the valence-band top, and states are counted down to −12 eV, or −17 for Zn 3d. A shell may have gaps between its marks, so its centre is a mean and needn't be a level. Weight in a distant band can pull a mark far out, and the centre too.", "The shares of the highest filled and the lowest empty state are means over any states that are degenerate with them. Those within 0.3 eV can differ, since a flatter band nearby can outweigh that state.", "The remaining notes are on the crystal's structure and ground state.", "The gap in r²SCAN is typically 20 to 30% too narrow, by our tests."], "caution": "Some of these results are doubtful; see the notes after them.", "structure": {"cell": {"a": 14.119, "b": 7.375, "c": 6.653}, "sites": [["Zn", "4a", 0, 0, 0], ["Zn", "8g", 0.121, 0.2591, 0.25], ["S", "8g", 0.1463, 0.6956, 0.25], ["O", "4c", 0, 0.1257, 0.25], ["O", "8g", 0.0996, 0.5176, 0.25], ["O", "8g", 0.2492, 0.6677, 0.25], ["O", "16h", 0.1158, 0.2001, 0.5702]], "relaxed_in": "r²SCAN", "starting_structure": "a calculated one from the Materials Cloud three-dimensional crystals database, as copied in the data set Massive Atomic Diversity"}, "values": {"filled_shells": {"Zn 3d": {"electrons_per_atom": 9.9, "centre_eV": -4.29, "lower_mark_eV": -5.6, "upper_mark_eV": -2.4}, "S 3p": {"electrons_per_atom": 1.2, "centre_eV": -6.74, "lower_mark_eV": -7.9, "upper_mark_eV": -3.4}, "O 2p": {"electrons_per_atom": 5.0, "centre_eV": -3.42, "lower_mark_eV": -7.8, "upper_mark_eV": -0.8}}, "shares_within_0.3_eV_of_the_valence_band_top_percent": {"O 2p": 75, "Zn 3d": 20, "the rest": 5}, "shares_within_0.3_eV_of_the_conduction_band_bottom_percent": {"O 2p": 4, "the rest": 95}, "shares_of_the_highest_filled_state_percent": {"O 2p": 75, "Zn 3d": 20, "the rest": 5}, "shares_of_the_lowest_empty_state_percent": {"O 2p": 2, "the rest": 97}}, "ground_state": {"method": "r²SCAN", "program": "our DFT code", "energy_above_hull_meV_per_atom": 7, "magnetic_order": "none"}, "notes_on_the_results": {"notes": ["The rest of the states lies in shells that aren't named, such as most elements' outer s, or in no orbital, as between the atoms. At the conduction-band bottom it is so large that the named shells are a poor description. Most metals' empty p shells aren't projected on, so their neighbours' counts and shares take in part of that weight."]}, "run_times": {"this_property": ["Our DFT code, r²SCAN single point with density of states (28 atoms, 4×4×4 k-mesh, 9×9×9 k-mesh for the density of states): 36 s on 16 vCPUs (AMD EPYC)."]}}